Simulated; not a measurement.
{"formula": "CaMnN3", "space_group": "Cmcm", "property": "magnetic ordering temperature, exchange couplings and magnons", "method": {"name": "r²SCAN linear response, with a classical Monte Carlo", "program": "The DFT code and UppASD 6.0.2"}, "notes": ["The spins are turned slightly, with all the electrons free to relax, and the energy is mapped on E = −Σ J e·e over pairs of unit vectors, so a positive J favours parallel spins.", "The model leaves out anisotropy, which can hold a collinear order against a small gain.", "The Curie–Weiss temperature is much rougher than an ordering temperature, and can have the wrong sign where couplings compete.", "A coupling's neighbours are the number of such pairs that an atom of its first site has, on average.", "An element's sites are numbered as they come in the structure.", "The remaining notes are on the crystal's structure and ground state.", "r²SCAN can give a metal moments that are too large, or that the real one lacks, and can choose the wrong order."], "caution": "Some of these results are doubtful; see the notes after them.", "values": {"neel_temperature_K": null, "mean_field_temperature_K": null, "curie_weiss_temperature_K": 50, "model_keeps_the_order": false, "magnon_bandwidth_meV": null, "mean_spins_with_what_they_induce_μB": {"Mn": 1.3}, "chief_couplings": [{"pair": "Mn–Mn", "distance_Å": 3.52, "neighbours": 2, "spins": "opposed", "J_meV": -65.6}, {"pair": "Mn–Mn", "distance_Å": 4.0, "neighbours": 2, "spins": "parallel", "J_meV": 69.9}, {"pair": "Mn–Mn", "distance_Å": 4.91, "neighbours": 4, "spins": "opposed", "J_meV": -1.1}, {"pair": "Mn–Mn", "distance_Å": 5.33, "neighbours": 4, "spins": "opposed", "J_meV": 12.3}, {"pair": "Mn–Mn", "distance_Å": 5.54, "neighbours": 2, "spins": "parallel", "J_meV": -23.7}, {"pair": "Mn–Mn", "distance_Å": 6.83, "neighbours": 4, "spins": "parallel", "J_meV": 4.5}, {"pair": "Mn–Mn", "distance_Å": 7.99, "neighbours": 2, "spins": "parallel", "J_meV": -5.7}]}, "structure": {"cell": {"a": 3.996, "b": 11.391, "c": 5.539}, "sites": [["Ca", "4c", 0, 0.3782, 0.25], ["Mn", "4c", 0, 0.0954, 0.25], ["N", "4a", 0, 0, 0], ["N", "8g", 0.1565, 0.6992, 0.25]], "relaxed_in": "r²SCAN", "starting_structure": "a calculated one from the Alexandria database"}, "ground_state": {"method": "r²SCAN", "program": "dft", "energy_above_hull_meV_per_atom": 159, "magnetic_order": "antiferromagnetic"}, "notes_on_the_results": {"notes": ["In this calculation it is a metal. The moment on N2 (0.12 μB) counts as induced, and not as a spin. Induced moments are by Hirshfeld's partitioning.", "All of one atom's couplings add up to: Mn +193 meV. In such a sum each counts as positive where it favours this order. The model fades them out between 12 and 24 Å, and each sum is of the faded ones, though the chief couplings are given whole. In the model, parallel spins lie 90 meV per spin above this order, with the structure held.", "Cooled in UppASD, the model ends in a spiral or canted state, 3.1 meV per spin below this order. That gain is 3.1% of the cooled state's energy. In that state the Mn–Mn pairs at 3.52 Å that are opposed in this order have a mean cosine of −0.59, and the Mn–Mn pairs at 5.54 Å that are parallel in this order have a mean cosine of −0.31.", "In a classical Monte Carlo (UppASD) the cooled state orders at 259 K, against 762 K in mean field. Since that state isn't the collinear order that was calculated, neither of its temperatures is given as a value. Couplings from small turns may not hold so far from the calculated order, so they suggest only that turning some spins would lower it.", "The response is on a k-mesh of 750 points, with a smearing of 0.1 eV.", "A metal's distant couplings converge slowly. In our test on 142 metals of up to 16 atoms, by the force theorem, a k-mesh 1.5 times as fine, with the couplings faded out by 36 Å, changed the mean-field temperature by a median 1%. It changed those stiffnesses and magnon speeds that we would give as values by a median 3%, and one in ten by over 14%, and it reversed the order's stability against small turns in 9 of the metals.", "The remaining notes are on the crystal's structure and ground state.", "Without a U, r²SCAN may turn an insulating nitride with moments into a metal: in our tests HSE06 opened a gap of over 0.3 eV in 12 of 40 such metals."]}, "run_times": {"this_property": ["r²SCAN single point (10 atoms, 144 k-points, spin-polarised, light settings): 14 s on 4 vCPUs (AMD EPYC).", "r²SCAN single point with exchange couplings (10 atoms, 750 k-points, spin-polarised): 7.5 min on 8 vCPUs (Intel Xeon).", "UppASD, classical Heisenberg Monte Carlo temperature scan with the model's ground state (2 spins and 928 couplings per cell, supercells of some thousands of spins): 10 min on 2 vCPUs (AMD EPYC).", "Together these used 81 vCPU-minutes."]}}